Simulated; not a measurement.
{"step": "Ni(acac)2* + H* → Ni(acac)* + Hacac*", "covered_by": "H*, 18 in the cell, or 11.0 a nm²", "abbreviations": {"Hacac": "acetylacetone (enol), C5H8O2", "acac": "acetylacetonate, C5H7O2"}, "face": "NiAl(110)", "about": "Part of a network of reactions for the thermal atomic layer deposition of NiAl on itself. The slab was cut from the crystal at rev-vdW-DF2's lattice (a = 2.881 Å), and is 6.2 Å thick, with its lowest 50% of atoms held and Al and Ni outermost. In rev-vdW-DF2 it had the lowest surface energy of 8 endings of 5 low-index faces that aren't polar, each in its smallest cell, at chemical potentials midway between those of the film's equilibria with its two neighbouring solids. In rev-vdW-DF2's tests of this slab with Cl, CO and an adatom, a finer k-mesh than the energies' moved an energy of adsorption by up to 0.02 eV (1.2%), a wider cell (where the site was the same) by 0.01 eV (1.1%), and more held layers by 0.04 eV (2.9%), where the percentages are of those energies' mean size.", "method": "Plane-wave PAW DFT in our DFT code. rev-vdW-DF2 made the structures and vibrations, from starts that learned potentials proposed, and r²SCAN+rVV10, optB88-vdW and RPBE are single points on those structures. optB88-vdW is close kin to rev-vdW-DF2, so their agreement shows little. RPBE has no dispersion, so it binds large fragments too weakly, to the slab and to each other. A star marks what is adsorbed. Energies are electronic, with no zero-point energy unless they say so. PET-MAD ran with D3 dispersion. The slab is Al56Ni56, with its lowest 56 atoms held, in a cell of 1.64 nm² by 25 Å, with a dipole correction. Its k-mesh is 2×2 shifted for structures and 3×3 for energies, which are extrapolated from a Gaussian smearing of 0.2 eV. Each energy had a search for lower electronic states. rev-vdW-DF2's also tested for a magnet, and the other methods have spin only where it found one. In a bond or a structure the slab's atoms are marked (s) and the layer's (l), and z is from the slab's highest atom under the layer alone. Atoms count as bonded within 1.22 times the sum of their covalent radii plus 0.1 Å, and hollows of different stacking aren't told apart. Wavenumbers are with the slab held still, so by the reduced mass the stretch of a bond to one of its atoms is too low, by up to about half where that atom is much the lighter. The layer is held still too, so the stretch of a heavy atom's bond to one of its light atoms can be several times too low. The layer's copies are spectators, and whatever the equation names is added to them. Every structure has that same count, which stay whole on the slab but are arranged anew, and its energy is taken against the layer alone, as its own search arranged it, which needn't be the lowest way. What is added can squeeze the spectators into the rest of a small cell, which can cost more than on a wide face at this coverage. Only a metal atom that is added, bare or in a complex, may bond to spectators, and not if one of its ligands is their like. Any other bond to one counts as another species, and so as another step. Whether such a layer would form, or last at a process's temperature, isn't tested here. Each reactant and product is at its lowest found, in a cell of its own with the whole layer. But Ni(acac)2* was sought by landing the free molecule, so a lower form may lie behind a barrier. A path may pass through such a form, and the values still count from the given one.", "the_layer_alone_in_rev-vdW-DF2": {"copies_by_their_bonds": {"H to 1 Al and 2 Ni": 13, "H to 1 Al and 1 Ni": 3, "H to 2 Al and 1 Ni": 2}}, "search": "The learned potential PET-MAD began 64 scans, and refined the lowest. DFT tried 2 of its lowest paths, and a lower one may exist. Moves between sites, of the spectators too, are taken to be faster than the step.", "known_errors": ["Against 15 barriers of small molecules on Ru, Rh, Ir and NiAl, derived from measurements (three are those of functionals that match molecular beams, one of them RPBE), the mean absolute error was 0.41 eV (46% of the mean size) in rev-vdW-DF2, 0.50 (55%) in r²SCAN+rVV10, 0.35 (39%) in optB88-vdW and 0.16 (18%) in RPBE. On average rev-vdW-DF2 put the 7 from the gas 0.56 eV (77%) too low, the 5 splittings on the surface 0.29 eV (31%) too low and the 3 recombinations 0.28 eV (22%) too high. In rev-vdW-DF2, 29 differences between them of over 0.2 eV (0.87 on average) were 58% off, and 86% had the right sign. So rev-vdW-DF2 missed our pass mark (0.2 eV and 25%, with differences under 50% off and 85% right in sign). RPBE met it. Trends between faces are barely tested. No measured case had a halogen, a precursor or a large ligand, or was on Mo or a silicide.", "In all 26 whole reactions that were checked against tabulated enthalpies (of metal halides, carbonyls and RuO₄), all four methods put the way from the gaseous precursor to the film too far uphill, by a mean 1.6 to 1.9 eV a molecule (47% to 57% of the mean size). Their spread doesn't show this error, and how it's shared among the steps is unknown.", "That check is of clean faces. Among spectators only two values were checked, water's binding among O on Ru and CO's barrier to burning among O on Rh (with 0.44 of a layer, against the measured 0.5), and the mean absolute error was 0.18 eV (20% of the mean size) in rev-vdW-DF2, 0.33 (37%) in r²SCAN+rVV10, 0.18 (21%) in optB88-vdW and 0.27 (30%) in RPBE. These are too few for a pass.", "A lower arrangement may exist. A fragment that is no step's reactant has seldom had such a start.", "Of 161 random states and tops on covered faces, a search twice as long from another seed found one lower by over 0.1 eV for 29 (18%), by 1.12 eV at most, and only a higher one for 25. It found one for 1 of the 2 that had none.", "In 14 random cases with no spin in the narrower cells, VASP's r²SCAN+rVV10 gave the saddles' heights over their two ends within 0.008 eV of this program's on average (1.0% of their mean size), and 0.04 eV at worst."], "outcome": "On the lowest proposed path DFT couldn't converge this step's saddle, so the barrier is only an estimate, which may be too high or too low. The top is no stationary point: DFT relaxed it with its reacting coordinates held where PET-MAD's path was highest, and with springs on any other bond within the adsorbate that was about to part. Its distances from the slab were held too, as a first relaxation slid away from that point or was otherwise unsound. ", "in_rev-vdW-DF2": {"apart": {"Ni(acac)2*": "Ni to 2 Al and 2 Ni; O to 1 Al (×2); Ni to a spectator's H", "H*": "H to 1 Al and 2 Ni"}, "at_the_top": {"bonds_to_the_slab_Å": {"Ni1–Al(s)": [2.43, 2.96], "O15–Al(s)": [1.84], "H30–Ni(s)": [1.68], "H30–Al(s)": [1.8]}, "own_bonds_Å": {"C2–C6": 1.51, "C6–O7": 1.27, "C6–C8": 1.43, "C8–C10": 1.38, "C10–C11": 1.49, "C10–O15": 1.32, "C16–C20": 1.51, "Ni1–O21": 1.99, "C20–O21": 1.28, "C20–C22": 1.4, "C22–C24": 1.4, "C24–C25": 1.51, "Ni1–O29": 1.92, "C24–O29": 1.29}, "bader_charge_e": -1.33, "bader_charges_e": {"Ni1": 0.57, "C2": -0.0, "C6": 0.83, "O7": -1.11, "C8": -0.05, "C10": 0.65, "C11": 0.02, "O15": -1.33, "C16": 0.01, "C20": 0.77, "O21": -1.12, "C22": -0.06, "C24": 0.74, "C25": 0.01, "O29": -1.1}, "work_function_eV": {"the_layer_alone": 4.53, "with_it": 3.85}, "moment_of_the_cell_μB": 1.12, "to_the_nearest_spectators_Å": ["O29–H(l) 2.26", "H27–H(l) 2.48", "H27–H(l) 2.52"]}}, "notes": ["Some of the clean face's values are from a cell of another width.", "The clean face's top is no saddle.", "The two faces' tops are bound in unlike ways, so their difference includes a change of path."], "run_times": ["a search for a fragment's layers with the learned potential PET-MAD (151 atoms): 2,914 s on 16 vCPUs (AMD EPYC).", "anneals by molecular dynamics, and relaxations with a learned potential, and not DFT (130 atoms): 34 s on one shared H100.", "relaxations with a learned potential, and not DFT (130 atoms): 1 s on one shared H100.", "rev-vdW-DF2 relaxation of a slab in our DFT code, 4 runs (130 atoms): 80 to 413 s each on 16 vCPUs (AMD EPYC, Intel Xeon).", "rev-vdW-DF2 single point on a slab in our DFT code, with a search for lower electronic states, 3 runs (130 atoms): 52 to 1,575 s each on 16 vCPUs (Intel Xeon).", "a search for a fragment's poses with the learned potential PET-MAD (141 atoms): 1,424 s on 16 vCPUs (AMD EPYC).", "a search for a step's saddles with the learned potential PET-MAD, 2 runs (142 to 160 atoms): 6,712 to 6,714 s each on 16 vCPUs (AMD EPYC).", "a search for a fragment's poses among spectators with the learned potential PET-MAD (159 atoms): 2,158 s on 16 vCPUs (AMD EPYC).", "rev-vdW-DF2 search for a saddle and its ends in our DFT code, with the learned potential PET-MAD choosing the steps (160 atoms): 24,927 s on 16 vCPUs (Intel Xeon).", "r²SCAN+rVV10 single point on a slab in our DFT code, with a search for lower electronic states (130 atoms): 376 s on 16 vCPUs (Intel Xeon).", "optB88-vdW single point on a slab in our DFT code, with a search for lower electronic states (130 atoms): 109 s on 16 vCPUs (Intel Xeon).", "RPBE single point on a slab in our DFT code, with a search for lower electronic states (130 atoms): 45 s on 16 vCPUs (AMD EPYC).", "rev-vdW-DF2 relaxation of a held top in our DFT code, with the learned potential PET-MAD choosing the steps (160 atoms): 1,228 s on 16 vCPUs (Intel Xeon).", "rev-vdW-DF2 single point on a slab in our DFT code, with a search for lower electronic states (160 atoms): 408 s on 32 vCPUs (AMD EPYC).", "r²SCAN+rVV10 single point on a slab in our DFT code, with a search for lower electronic states (160 atoms): 401 s on 32 vCPUs (Intel Xeon).", "optB88-vdW single point on a slab in our DFT code, with a search for lower electronic states (160 atoms): 197 s on 32 vCPUs (AMD EPYC).", "RPBE single point on a slab in our DFT code, with a search for lower electronic states (160 atoms): 381 s on 32 vCPUs (Intel Xeon).", "rev-vdW-DF2 force constants of an adsorbate by finite differences in our DFT code, 5 runs (160 atoms): 2,313 to 5,432 s each on 16 vCPUs (Intel Xeon)."]}